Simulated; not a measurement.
{"formula": "V4P2N", "space_group": "Pbam", "property": "Bader charges", "method": {"name": "r²SCAN, with Bader's analysis of the density", "program": "our DFT code", "known_error": "In our tests on over 100 crystals, our DFT code's and VASP's mean charges of an element differed by 0.01 e in the median, and by about 0.3 e at most, in perchlorates, where our DFT code's match a calculation with all the electrons."}, "notes": ["Sites are numbered by element in the order of the structure's list, and are given only where an element's atoms differ by 0.05 e or more.", "A Bader charge is not an oxidation state: in a salt it's usually smaller, and in an alloy it also counts how the atoms share the space.", "Our own script averages the atoms' charges, and gives any maximum of the density on a bond between two like atoms of a non-metal or metalloid to those atoms.", "Electrons between the atoms, as in an electride, count as an atom's unless the density has a maximum there."], "values": {"mean_charges_e": {"V": 1.11, "P": -1.35, "N": -1.76}, "charges_of_unlike_sites_e": {"V1": 1.14, "V2": 1.09}, "mean_basin_volumes_Å3": {"V": 9.5, "P": 17.4, "N": 9.9}}, "structure": {"cell": {"a": 6.051, "b": 8.903, "c": 3.064}, "sites": [["V", "4g", 0.1909, 0.0707, 0], ["V", "4h", 0.1416, 0.8017, 0.5], ["P", "4g", 0.0648, 0.3504, 0], ["N", "2b", 0, 0, 0.5]], "relaxed_in": "r²SCAN", "starting_structure": "a calculated one from the Alexandria database"}, "ground_state": {"method": "r²SCAN", "program": "our DFT code", "energy_above_hull_meV_per_atom": 58, "magnetic_order": "none"}, "run_times": {"this_property": ["Our DFT code, r²SCAN single point with Bader charges (14 atoms, 528 k-points): 15 s on 16 vCPUs (Intel Xeon)."]}}